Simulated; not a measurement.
{"formula": "RbPrSe4", "space_group": "P4/nbm", "property": "refractive index and optical absorption", "method": {"name": "r²SCAN+rVV10 by independent particles, moved to HSE06's gap, without excitons, local fields, phonons or spin–orbit coupling", "program": "our DFT code", "known_error": "We have no test with 4f electrons held in the core, and in our tests on 54 other crystals with direct gaps over 1.2 eV, it missed the refractive index measured below the gap by 3% on average."}, "notes": ["Local fields, which are strong in a molecule or a molecular ion, would lower the index most along its bonds, and can halve the birefringence. The 4f electrons of Pr are held in the core, so every transition from or to them is missing, and the real crystal can absorb light below these onsets.", "The onsets share the error of HSE06's gap. In our tests on six semiconductors with 4f electrons in the core, HSE06's gap was narrower than the measured one, mostly an edge of absorption, by 0.35 eV on average and by up to 0.6.", "The remaining notes are on the crystal's structure and ground state.", "Pr is calculated as trivalent, with its 4f electrons held in the core, so their moment and levels are left out. Its PAW file is pslibrary's, regenerated with an added f projector that was set by agreement with VASP."], "caution": "The crystal's structure or ground state is in some doubt; see the notes after the results.", "structure": {"origin_choice": 2, "cell": {"a": 6.397, "c": 8.594}, "sites": [["Rb", "2a", 0.25, 0.25, 0], ["Pr", "2b", 0.25, 0.25, 0.5], ["Se", "8m", 0.1175, 0.8825, 0.2909]], "relaxed_in": "r²SCAN+rVV10", "starting_structure": "a calculated one, made by putting other elements into a structure from the Materials Project or the Crystallography Open Database and relaxing it with the learned potential PET-OMat"}, "values": {"refractive_index_at_long_wavelengths": 2.54, "electronic_permittivity": 6.47, "refractive_index_at_589_nm": 2.83, "refractive_index_at_589_nm_by_polarisation": {"across c": 3.03, "along c": 2.37}, "birefringence_at_long_wavelengths": 0.469, "birefringence_at_589_nm": 0.658, "abbe_number": null, "onset_of_direct_absorption_at_1_per_μm_eV": 2.28, "onset_above_band_gap_eV": 0.92, "onset_of_direct_absorption_at_10_per_μm_eV": 2.75, "direct_absorption_at_589_nm_per_μm": 0, "efficiency_of_an_ideal_solar_cell_0.5_μm_thick_by_direct_absorption_percent": 8.9}, "ground_state": {"method": "r²SCAN+rVV10", "program": "our DFT code", "energy_above_hull_meV_per_atom": 0, "magnetic_order_without_4f_moments": "none"}, "notes_on_the_results": {"notes": ["Every transition is moved up by 0.50 eV, which makes the least direct gap 2.13 eV, as in HSE06. The band gap in HSE06 is 1.36 eV, and without phonons nothing is absorbed between the two.", "The transition across r²SCAN+rVV10's least direct gap, at Γ, is forbidden or nearly so: its Kane energy 2|p|²/m is under 0.01 eV. The first transition at that point whose mean Kane energy is 1 eV or more lies 2.16 eV higher.", "Some polarisation reaches 1 per μm at 2.24 eV, and at 2.52 eV all of them do, a spread of 0.28 eV. By axis, it is first reached at 2.24 eV across c and 2.52 eV along c.", "Up to 9 eV, the mean ε₂, smoothed by 0.1 eV, has peaks of 3.6 at 3.2 eV, 11 at 4.4 eV, 7.7 at 6.6 eV and 6.3 at 7.5 eV.", "The mean index rises by 0.3319 from 656 to 486 nm, for an Abbe number of 5.5, which doesn't count, since the crystal absorbs at or near those wavelengths.", "Sunlight (AM1.5G) offers 34.2 mA/cm² above the band gap of 1.36 eV, of which a film 500 nm thick on a mirror, with no reflection at its front, absorbs 9.3 by direct transitions. With only the radiative loss of a perfect absorber with that gap, a film's efficiency would be 8.9%. With so indirect a gap a real film also absorbs with a phonon's help, as silicon does, and could be far more efficient.", "The remaining notes are on the crystal's structure and ground state.", "At its size, the gap in r²SCAN+rVV10 is typically 20 to 40% too narrow, by our tests, and can be under half the real one."]}, "run_times": {"this_property": ["Our DFT code, HSE06 single point with band energies (12 atoms, 54 k-points, bands at 6 k-points): 4.0 min on 16 vCPUs (AMD EPYC).", "Our DFT code, r²SCAN+rVV10 single point with independent-particle optics (12 atoms, 96 k-points, 48-point k-mesh for the optics, 157 bands, k·p interpolation between the k-points): 2.0 min on 4 vCPUs (Intel Xeon).", "Our DFT code, r²SCAN+rVV10 single point with independent-particle optics (12 atoms, 96 k-points, 1 k-point for the optics, 33 empty bands): 49 s on 4 vCPUs (Intel Xeon).", "Together these used 75 vCPU-minutes."]}}